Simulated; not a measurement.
{"formula": "La4Zn2Al", "space_group": "R-3m", "property": "plasma frequency and Fermi velocity", "method": {"name": "r²SCAN", "program": "The DFT code and BoltzTraP2 26.3.1", "known_error": "In our tests on 28 metals, its plasma frequencies missed the measured ones by 13% in the median and were mostly too high, most of all in the magnets Fe and FeSn, at 1.7 and 2.6 times the measured."}, "notes": ["BoltzTraP2 interpolated the bands from 420 irreducible k-points. The sums over the Fermi surface are at 300 K, without spin–orbit coupling. The plasma frequency is Drude's, unscreened. All electrons are taken to have one mean free path λ, which isn't calculated. Correlations that make electrons heavier are left out.", "These are the figures of the magnetic order that is given, and can change much with that order."], "caution": "The crystal's structure or ground state is in some doubt; see the notes after the results.", "structure": {"cell": {"a": 5.251, "c": 25.439}, "sites": [["La", "6c", 0, 0, 0.1302], ["La", "6c", 0, 0, 0.3825], ["Zn", "6c", 0, 0, 0.2559], ["Al", "3a", 0, 0, 0]], "relaxed_in": "r²SCAN", "starting_structure": "a calculated one from the Alexandria database"}, "values": {"plasma_frequency_eV": 2.08, "rms_fermi_velocity_1e5_m_per_s": 2.63, "resistivity_times_mean_free_path_1e-16_ohm_m2": 32.9, "lowest_plasma_frequency_eV": 1.83, "highest_plasma_frequency_eV": 2.19, "resistivity_times_mean_free_path_along_best_axis_1e-16_ohm_m2": 29.6, "resistivity_times_mean_free_path_along_worst_axis_1e-16_ohm_m2": 42.2}, "ground_state": {"method": "r²SCAN", "program": "dft", "energy_above_hull_meV_per_atom": 91, "magnetic_order": "antiferromagnetic", "kind_of_order_is_decided_in_this_method": false}, "notes_on_the_results": {"notes": ["The plasma frequency is 2.19 eV in the ab plane and 1.83 along c, with a root mean square of 2.08. On their own k-mesh, these sums have 0.69 states per eV and atom at the Fermi level.", "The resistivity times λ is 29.6 × 10⁻¹⁶ Ω m² in the ab plane and 42.2 along c, with a harmonic mean of 32.9.", "The remaining notes are on the crystal's structure and ground state.", "The magnetic order is undecided, since the lowest states are too close to rank with confidence. DFT often gives a metal weak moments that the real one lacks, so this one's may not be real."]}, "run_times": {"this_property": ["r²SCAN single point with band energies, 7 runs (14 atoms, 256 k-points, spin-polarised): from 17 s (bands at 24 k-points) to 4.3 min (bands at 420 k-points) on 16 vCPUs, summing to 15 min.", "BoltzTraP2, band interpolation and Boltzmann transport, 4 runs (14 atoms): from 3 s (24 bands, 24 irreducible k-points) to 6 s (26 bands, 420 irreducible k-points) on 4 vCPUs (AMD EPYC), summing to 17 s.", "Together these used 4.0 vCPU-hours."]}}